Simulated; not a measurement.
{"material": "amorphous Si₆₇Ti₁₅Al₁₀P₈ oxide", "family": "silicate glasses and oxynitrides", "design": {"base": "Si", "second": "Al", "second_percent": 10, "third": "Ti", "third_percent": 15, "fourth": "P", "fourth_percent": 8, "nitrogen": 0}, "nominal_atomic_percent": {"Al": 3.34, "O": 66.56, "P": 2.68, "Si": 22.41, "Ti": 5.02}, "method": "One cell of this glass, which learned potentials quenched from the melt and DFT then relaxed. One cell's values scatter about the glass's. Springs kept the hot anions from pairing. So fast a quench leaves more disorder than a real glass has, and the composition may really crystallise or unmix. VASP then calculated the cells in r²SCAN+rVV10 at one k-point, without spin. A cell counts as relaxed if no force is over 0.15 eV/Å. A learned potential proposes how the ions follow a strain or a field, and directions in which it slides are pinned. That can leave one cell's modulus a fifth too high. The moduli are Voigt's averages, an upper bound. Neighbours are counted within 1.32 times the cation's usual distance to its three nearest anions, and their means are over the cations. The mean bond length averages each kind of bond's median. The formation energy is from the elements' crystals and molecules, whose runs had their own cutoff and k-meshes, with no correction. The electrons' responses are plain r²SCAN's. The spectrum is of independent electrons on a finer mesh, with the empty bands raised by HSE06's shift. Tauc's line is fitted where α is 30,000 to 100,000 per cm, and no gap is given where it ends well below the cells' lowest transitions. The index is at 633 nm, from ε∞ in a finite field, with that spectrum's dispersion.", "check_against_measurements": {"summary": "Against measurements on dense films and bulk glasses of oxides and oxynitrides, this method's mean error, and its root-mean-square error in a change, were: density 1% low and 5% (45 cases); Young's modulus 18% low and 21% (29 cases); index 1% high and 3% (34 cases); dielectric constant κ 3% low and 37% (76 cases); Tauc gap 13% low and 23% (31 cases, and 1 with no value). Over amorphous materials of all sorts, they were 1% high and 2% for 50 bond lengths, and 1% high and 13% for 53 coordination numbers. No formation energy or thermal conductivity was compared.", "properties": {"density": {"bar": "met", "least_change_taken_as_resolved": "12%"}, "Young's modulus": {"bar": "missed, with an error in a change of 21% (23% among films), against a bar of 11% and 64% for predicting no change", "least_change_taken_as_resolved": "26%"}, "refractive index": {"bar": "missed, with an error in a change of 4.1% among films, against a bar of 3.5% and 19% for predicting no change", "least_change_taken_as_resolved": "7%"}, "dielectric constant κ": {"bar": "missed, with an error in a change of 37% (45% among films), against a bar of 15% and 90% for predicting no change", "least_change_taken_as_resolved": "57%"}, "Tauc gap": {"bar": "missed, with an error in a change of 23%, against a bar of 9% and 39% for predicting no change", "least_change_taken_as_resolved": "26%"}, "mean bond length": {"bar": "missed, with an error in a change of 2.7% among films, against a bar of 2% and 22% for predicting no change", "least_change_taken_as_resolved": "4%"}, "mean coordination number": {"bar": "missed, with an error in a change of 13% (15% among films), against a bar of 10% and 69% for predicting no change", "least_change_taken_as_resolved": "17%"}}}, "atoms_in_the_cell": {"Al": 4, "O": 67, "P": 2, "Si": 23, "Ti": 5}, "density_g_per_cm3": 2.526, "youngs_modulus_gpa": 84.101, "mean_coordination": 4.118, "mean_bond_length_angstrom": 1.668, "formation_energy_ev_per_atom": -2.986, "static_dielectric_constant": 5.552, "refractive_index": 1.603, "tauc_gap_ev": 4.835, "bulk_modulus_gpa": 56.065, "shear_modulus_gpa": 33.641, "electronic_dielectric_constant": 2.522, "hse06_gap_between_levels_at_gamma_ev": 4.65, "failures": [], "structure_from_the_learned_potential": {"cubic_cell_side_angstrom": 11.191, "positions_angstrom": {"Al": [[4.534, 5.533, 10.577], [0.505, 10.862, 7.393], [3.56, 11.125, 0.363], [2.019, 5.57, 1.478]], "O": [[2.731, 7.083, 1.763], [0.16, 0.819, 8.922], [3.351, 2.442, 3.457], [1.532, 3.045, 9.764], [9.006, 0.449, 7.532], [4.372, 7.21, 10.914], [8.647, 1.059, 4.726], [0.868, 1.954, 2.66], [6.79, 5.086, 4.939], [0.017, 10.946, 1.603], [1.856, 8.5, 9.036], [4.143, 5.133, 8.881], [4.99, 8.466, 1.982], [6.586, 2.074, 0.081], [2.256, 0.728, 10.745], [5.389, 0.761, 7.978], [5.44, 1.428, 4.99], [7.852, 5.271, 2.551], [0.042, 6.928, 7.776], [2.201, 10.659, 7.483], [9.201, 10.924, 10.077], [5.42, 6.064, 2.929], [8.509, 9.941, 5.734], [3.383, 8.368, 6.941], [8.294, 8.494, 10.624], [5.905, 3.478, 3.066], [10.154, 4.322, 2.134], [10.626, 4.587, 4.678], [1.263, 2.865, 5.118], [3.037, 4.774, 0.093], [11.119, 1.867, 0.167], [5.9, 5.712, 7.306], [6.929, 0.939, 2.551], [7.459, 7.378, 6.211], [10.848, 9.479, 8.033], [3.566, 5.606, 6.441], [10.79, 7.79, 10.183], [9.242, 2.32, 9.317], [9.89, 7.581, 4.739], [10.917, 0.095, 5.9], [1.472, 5.505, 9.121], [7.387, 2.588, 6.863], [9.45, 1.601, 2.245], [10.14, 2.869, 6.712], [6.842, 10.112, 9.179], [3.138, 9.492, 0.601], [7.219, 3.804, 9.171], [0.779, 4.747, 6.879], [9.047, 10.334, 3.007], [8.467, 5.108, 6.995], [4.427, 7.81, 4.496], [4.701, 0.744, 1.656], [5.076, 0.184, 10.618], [1.542, 4.415, 2.963], [1.45, 7.418, 5.05], [4.227, 9.735, 8.917], [6.963, 8.181, 3.666], [10.05, 8.577, 1.362], [9.205, 6.291, 0.53], [8.355, 3.843, 0.356], [0.704, 5.076, 0.411], [10.278, 4.747, 8.787], [5.839, 4.623, 0.013], [0.209, 6.519, 2.942], [4.66, 3.501, 7.045], [0.278, 9.157, 3.437], [7.213, 10.644, 0.56]], "P": [[4.557, 4.975, 7.441], [0.242, 5.441, 8.157]], "Si": [[2.893, 9.363, 8.123], [10.438, 9.758, 2.346], [9.307, 0.157, 5.953], [0.177, 7.698, 4.105], [3.772, 8.061, 0.954], [8.46, 0.683, 3.147], [0.271, 8.234, 8.795], [6.206, 0.708, 0.843], [9.612, 0.837, 8.975], [6.97, 3.579, 10.752], [8.88, 4.952, 1.348], [7.885, 10.029, 10.406], [1.027, 1.57, 10.208], [5.395, 10.811, 9.106], [1.625, 4.515, 10.42], [9.589, 7.761, 0.064], [0.028, 3.649, 5.881], [6.507, 4.955, 3.353], [7.22, 5.794, 6.327], [1.822, 2.827, 3.598], [5.487, 7.663, 3.263], [11.114, 4.957, 3.213], [10.936, 1.344, 1.672]], "Ti": [[8.666, 3.54, 7.992], [5.779, 2.022, 6.733], [8.255, 8.371, 4.962], [3.17, 7.259, 5.625], [5.134, 1.887, 3.315]]}}, "structure_relaxed_by_dft": {"cubic_cell_side_angstrom": 11.183, "positions_angstrom": {"Al": [[4.53, 5.531, 10.567], [0.492, 10.862, 7.38], [3.558, 11.125, 0.375], [2.017, 5.567, 1.476]], "O": [[2.718, 7.084, 1.767], [0.16, 0.82, 8.912], [3.362, 2.454, 3.452], [1.532, 3.047, 9.74], [9.008, 0.45, 7.528], [4.361, 7.208, 10.905], [8.628, 1.08, 4.723], [0.88, 1.955, 2.65], [6.781, 5.1, 4.939], [0.014, 10.941, 1.592], [1.852, 8.482, 9.025], [4.14, 5.125, 8.876], [4.984, 8.468, 1.974], [6.574, 2.073, 0.068], [2.264, 0.732, 10.726], [5.383, 0.762, 7.976], [5.458, 1.403, 4.989], [7.871, 5.257, 2.563], [0.022, 6.921, 7.781], [2.187, 10.648, 7.473], [9.199, 10.907, 10.07], [5.43, 6.055, 2.904], [8.474, 9.953, 5.723], [3.386, 8.366, 6.926], [8.284, 8.475, 10.614], [5.92, 3.468, 3.064], [10.165, 4.298, 2.123], [10.613, 4.579, 4.675], [1.263, 2.866, 5.117], [3.037, 4.774, 0.091], [11.116, 1.874, 0.159], [5.902, 5.692, 7.308], [6.924, 0.944, 2.543], [7.453, 7.385, 6.227], [10.834, 9.478, 8.028], [3.572, 5.605, 6.442], [10.785, 7.787, 10.188], [9.229, 2.316, 9.323], [9.876, 7.581, 4.745], [10.9, 0.089, 5.879], [1.468, 5.507, 9.111], [7.388, 2.579, 6.867], [9.449, 1.612, 2.242], [10.137, 2.857, 6.719], [6.836, 10.103, 9.17], [3.121, 9.494, 0.602], [7.217, 3.809, 9.16], [0.768, 4.751, 6.876], [9.043, 10.341, 3.01], [8.478, 5.099, 6.981], [4.43, 7.79, 4.487], [4.694, 0.745, 1.661], [5.071, 0.181, 10.616], [1.548, 4.419, 2.965], [1.442, 7.388, 5.053], [4.215, 9.729, 8.914], [6.969, 8.166, 3.657], [10.026, 8.57, 1.372], [9.204, 6.275, 0.534], [8.348, 3.828, 0.36], [0.702, 5.073, 0.41], [10.273, 4.738, 8.791], [5.839, 4.63, 0.013], [0.197, 6.514, 2.936], [4.664, 3.496, 7.043], [0.281, 9.152, 3.435], [7.215, 10.639, 0.558]], "P": [[4.557, 4.967, 7.44], [0.238, 5.438, 8.155]], "Si": [[2.884, 9.355, 8.113], [10.429, 9.756, 2.346], [9.288, 0.169, 5.942], [0.171, 7.69, 4.104], [3.757, 8.062, 0.952], [8.453, 0.699, 3.145], [0.261, 8.23, 8.793], [6.202, 0.709, 0.844], [9.605, 0.836, 8.974], [6.965, 3.577, 10.744], [8.886, 4.933, 1.348], [7.881, 10.013, 10.399], [1.031, 1.571, 10.19], [5.388, 10.801, 9.103], [1.624, 4.513, 10.408], [9.579, 7.749, 0.072], [0.025, 3.646, 5.88], [6.514, 4.949, 3.353], [7.221, 5.795, 6.331], [1.83, 2.83, 3.597], [5.49, 7.654, 3.248], [11.105, 4.951, 3.211], [10.933, 1.351, 1.665]], "Ti": [[8.668, 3.541, 7.993], [5.777, 2.015, 6.721], [8.24, 8.37, 4.968], [3.17, 7.249, 5.615], [5.136, 1.882, 3.319]]}}, "run_times": ["melt and quench on the learned potential PET-MAD-S 1.6 (with VASP's single points, to correct its pressure), 6 runs (99 to 101 atoms): 2,889 to 9,259 s each on 4 vCPUs (AMD EPYC, Intel Xeon).", "r²SCAN+rVV10 relaxation in VASP, 6 runs (99 to 101 atoms): 201 to 1,066 s each on 16 vCPUs (AMD EPYC, Intel Xeon).", "r²SCAN response to a field in VASP, 4 runs (99 to 101 atoms): 1,484 to 2,214 s each on 16 vCPUs (AMD EPYC).", "r²SCAN response to a field in VASP (again, by damped steps, as the Born charges had missed their sum rule), 3 runs (99 atoms): 1,552 to 1,980 s each on 16 vCPUs (AMD EPYC, Intel Xeon).", "r²SCAN+rVV10 force constants in VASP, 4 runs (99 to 101 atoms): 757 to 1,051 s each on 16 vCPUs (AMD EPYC, Intel Xeon).", "r²SCAN+rVV10 elastic constants in VASP, 6 runs (99 to 101 atoms): 971 to 1,372 s each on 16 vCPUs (AMD EPYC, Intel Xeon).", "HSE06 levels in VASP, 4 runs (99 to 101 atoms): 156 to 265 s each on 16 vCPUs (AMD EPYC, Intel Xeon).", "r²SCAN optical spectrum in VASP, 4 runs (99 to 101 atoms): 473 to 826 s each on 16 vCPUs (AMD EPYC, Intel Xeon)."]}